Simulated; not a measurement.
{"formula": "AuBe5", "space_group": "F-43m", "property": "shifts of the vibrations at Γ with pressure", "method": {"name": "harmonic modes at Γ, from force constants by perturbation theory in r²SCAN, in cells with 2% less and more volume, with the shape and atoms relaxed", "program": "The DFT code, with our own scripts for the modes and their slopes", "known_error": "In our only test on a metal, Sb, the slope was nearly twice the measured one, while in 14 insulators without moments, half of 62 measured slopes, all under 10 cm⁻¹ per GPa, were met within 0.4."}, "notes": ["A Grüneisen parameter is −d ln ν/d ln V, and a slope is that times the frequency over the bulk modulus, both at zero pressure and 0 K.", "In our tests on 20 non-magnetic metals in r²SCAN, 1.5 times the k-points along each axis changed the highest line's Grüneisen parameter by 3% or less in 18, and by 10 and 14% in the other two.", "In our tests, two codes' Grüneisen parameters differed by up to 0.15 for lines above 170 cm⁻¹, and mostly by up to 0.4 for those from 90 to 150, and none under 90 was compared.", "The k-points can move a metal's low modes far: in our tests a denser mesh raised one by half in one metal, and made a large imaginary one real in another.", "The values leave out spin–orbit coupling."], "caution": "Some of these results are doubtful; see the notes after them.", "structure": {"cell": {"a": 6.099}, "sites": [["Au", "4a", 0, 0, 0], ["Be", "4c", 0.25, 0.25, 0.25], ["Be", "16e", 0.6247, 0.6247, 0.6247]], "relaxed_in": "r²SCAN", "starting_structure": "a measured one from the Crystallography Open Database"}, "values": {"highest_mode_slope_cm-1_per_GPa": 7.0, "highest_mode_gruneisen_parameter": 1.22, "least_gruneisen_parameter_of_modes_from_50_cm-1": 1.15, "modes": [{"frequency_cm-1": 230, "symmetry": "T2", "allowed_in": "Raman and infrared", "gruneisen_parameter": 2.27, "slope_cm-1_per_GPa": 3.6, "kinetic_energy_and_motion": "Be 83%, Au 17%"}, {"frequency_cm-1": 335, "symmetry": "T2", "allowed_in": "Raman and infrared", "gruneisen_parameter": 2.12, "slope_cm-1_per_GPa": 4.9, "kinetic_energy_and_motion": "Be 98%"}, {"frequency_cm-1": 343, "symmetry": "T1", "allowed_in": "neither Raman nor infrared", "gruneisen_parameter": 1.44, "slope_cm-1_per_GPa": 3.4, "kinetic_energy_and_motion": "Be 100%"}, {"frequency_cm-1": 545, "symmetry": "E", "allowed_in": "Raman", "gruneisen_parameter": 1.38, "slope_cm-1_per_GPa": 5.2, "kinetic_energy_and_motion": "Be 100%"}, {"frequency_cm-1": 684, "symmetry": "T2", "allowed_in": "Raman and infrared", "gruneisen_parameter": 1.15, "slope_cm-1_per_GPa": 5.4, "kinetic_energy_and_motion": "Be 100%"}, {"frequency_cm-1": 825, "symmetry": "A1", "allowed_in": "Raman", "gruneisen_parameter": 1.22, "slope_cm-1_per_GPa": 7.0, "kinetic_energy_and_motion": "Be 100%"}], "bulk_modulus_GPa": 144}, "ground_state": {"method": "r²SCAN", "program": "dft", "energy_above_hull_meV_per_atom": 0, "magnetic_order": "none"}, "notes_on_the_results": {"notes": ["If it's really a metal, free electrons largely hide the infrared lines.", "A separate calculation of its harmonic spectrum, by frozen waves, found no imaginary mode at its own wavevectors."]}, "run_times": {"this_property": ["r²SCAN relaxation in a fixed cell, 3 runs (6 atoms, 12×12×12 k-mesh): from 5 s (1 step) to 6 s (3 steps) on 4 vCPUs (AMD EPYC), summing to 17 s.", "r²SCAN DFPT Γ-point phonons with their ground state, 3 runs (6 atoms, 12×12×12 k-mesh): 45 to 69 s each on 16 vCPUs (Intel Xeon), summing to 2.8 min.", "Together these used 46 vCPU-minutes."]}}